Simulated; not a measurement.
{"material": "P6₃/mmc La(0001) on Fm-3m PrH₂(111)", "family": "joints between two conductors", "design": {"substrate": "PrH2", "film": "La", "fit": 1}, "method": "One abrupt interface between two stoichiometric slabs in vacuum, at 0 K, with the film strained to the substrate. Indices are on the axes of each space group's standard setting. Each crystal was relaxed beforehand in r²SCAN+rVV10 in VASP. The learned potential PET-MAD ranked its faces and endings, and with D3 chose the arrangement, and but for magnetic metals and some other magnets set the film's thinning and inner displacements and each slab's far face, which DFT holds as they are. r²SCAN+rVV10 in our DFT code (PAW, 480 eV, dipole correction) relaxed up to 6 Å on each side of the interface, and the same atoms of each slab alone, for up to three pairs of endings. The values are those of the pair with the highest work of separation less the cost of its two cuts, which is the potential's less what the bare slabs gain in DFT.", "check_against_measurements": {"summary": "The works were compared with published values for 30 pairs. The 6 pairs of solid elements, whose values rest on estimated surface energies, were 0.27 J/m² off (root mean square), but the 24 of a metal on a carbide, nitride or boride, mostly measured as liquid drops and then raised by 28% (the median by which the solid metals' calculated surface energies exceed their liquids' measured surface tensions), were 1.3 J/m² too high on average, and their differences hardly beat predicting none (1.15 against 1.26 J/m²). The work functions of 41 faces, nearly all of elements, were 0.31 eV off, and 0.11 eV too low on average. Works between other compounds, and the distance, are unchecked. About a fifth of the library was added after this comparison: most of its magnets, ordered alloys and semimetals, every crystal of over 24 atoms, and those with Pr, Nd or a noble gas.", "properties": {"work of separation": {"bar": "missed, with an error in a change of 1.18 J/m², against a bar of 0.45 and 1.44 for predicting no change", "least_change_taken_as_resolved": "1.45 J/m²"}, "contact potential": {"bar": "missed, with an error in a change of 0.41 eV, against a bar of 0.30 and 0.82 for predicting no change", "least_change_taken_as_resolved": "0.45 eV"}}}, "warnings": ["The 4f electrons of Pr are held in the core, as for a trivalent atom, by pslibrary's PAW files with an added f projector that was set by agreement with VASP.", "Nothing tests how far the two crystals would react in time, or whether this interface could be grown. Other faces, endings or oxygen contents can give very different values."], "caution": "Some of these results are doubtful; see the notes after them.", "substrate": {"formula": "PrH2", "space_group": "Fm-3m", "lattice_lengths_A": [5.542, 5.542, 5.542], "face": "(111)", "cells_in_the_ending": 1, "outer_planes_before_relaxing": "H, Pr at 0.8 Å, H at 1.6 Å", "on_the_relaxed_bare_face": "each element's outermost atom lies at a depth of 0.0 Å for H and 0.9 Å for Pr", "bare_work_function_eV": 2.87}, "film": {"formula": "La", "space_group": "P6_3/mmc", "lattice_lengths_A": [3.75, 3.75, 11.956], "face": "(0001)", "cells_in_the_ending": 1, "outer_planes_before_relaxing": "La, La at 3.0 Å", "note": "The lattice lengths are the unstrained crystal's, and the bare levels the strained film's.", "bare_work_function_eV": 3.36}, "fit": "13 cells of La(0001) on 12 of PrH₂(111), with [7-5-20] along [1-21], in 159.6 Å² and 196 atoms; the film is strained by +0.4% and +0.4% in the plane and −0.4% along its normal", "values": {"work_of_separation_J_per_m2": 1.33, "shortest_distance_across_A": 2.41, "contact_potential_eV": 0.49}, "standard_errors": {}, "definitions": {"work_of_separation_J_per_m2": "The energy to part the interface into two relaxed slabs, with the film still strained.", "shortest_distance_across_A": "The shortest distance between an atom of the substrate and one of the film.", "contact_potential_eV": "The film's work function less the substrate's, on the bare faces that join."}, "search": ["the learned potential PET-MAD, with D3's dispersion, relaxed 32 placings, and has a work of separation of 1.36 J/m² for this one", "PrH₂ ends, before relaxing and in one cell of its face, in H, Pr at 0.8 Å, H at 1.6 Å", "La ends, before relaxing and in one cell of its face, in La, La at 3.0 Å", "the potential has no spin, and was given La in place of Pr"], "other_endings": [], "bonding": "shortest distance across 2.41 Å (La–H, the film's atom first); contacts within 1.17 times their covalent radii and 0.7 Å of both atoms' shortest: La–H 7.5 per nm² at 2.41–2.44 Å, La–Pr 1.9 per nm² at 4.19–4.21 Å", "structure": {"cell_A": [[0.0, 13.574, 0.0], [-11.755, -6.787, 0.0], [0.0, 0.0, 35.84]], "symbols": "H Pr H H Pr H H Pr H H Pr H H Pr H H Pr H H Pr H H Pr H H Pr H H Pr H H Pr H H Pr H H Pr H H Pr H H Pr H H Pr H H Pr H H Pr H H Pr H H Pr H H Pr H H Pr H H Pr H H Pr H H Pr H H Pr H H Pr H H Pr H H Pr H H Pr H H Pr H H Pr H H Pr H H Pr H H Pr H H Pr H H Pr H H Pr H H Pr H H Pr H H Pr H H Pr H H Pr H H Pr H H Pr H H Pr H H Pr H H Pr H La La La La La La La La La La La La La La La La La La La La La La La La La La La La La La La La La La La La La La La La La La La La La La La La La La La La", "substrate_atoms": 144, "positions_from_the_learned_potential_A": [[-9.8, -1.13, 6.6], [-5.88, 10.18, 7.54], [-7.85, -2.27, 8.32], [-5.88, -3.39, 9.88], [-7.84, -2.26, 10.77], [-9.8, -1.13, 11.62], [-7.83, -2.26, 13.21], [-9.78, -1.13, 14.06], [-5.88, -3.39, 14.96], [-9.76, -1.12, 16.47], [-9.81, -3.41, 17.3], [-7.89, -2.29, 18.21], [-5.88, -1.13, 6.6], [-1.96, 10.18, 7.54], [-3.93, -2.27, 8.32], [-1.96, 10.18, 9.88], [-3.92, 11.31, 10.77], [-5.88, -1.13, 11.62], [-3.92, -2.26, 13.21], [-5.87, -1.13, 14.08], [-1.96, 10.18, 14.88], [-5.87, -1.13, 16.52], [-5.88, -3.38, 17.42], [-3.86, 11.26, 18.21], [-7.84, 2.26, 6.6], [-3.92, -0.0, 7.54], [-5.89, 1.13, 8.32], [-3.92, 0.0, 9.88], [-5.88, 1.13, 10.77], [-7.84, 2.26, 11.62], [-5.87, 1.12, 13.21], [-7.83, 2.25, 14.06], [-3.92, -0.0, 14.96], [-7.81, 2.24, 16.47], [-7.81, -0.0, 17.42], [-5.85, 1.19, 18.2], [-9.8, 5.66, 6.6], [-5.88, 3.39, 7.54], [-7.85, 4.52, 8.32], [-5.88, 3.39, 9.88], [-7.84, 4.52, 10.77], [-9.8, 5.66, 11.62], [-7.83, 4.52, 13.21], [-9.79, 5.65, 14.05], [-5.87, 3.39, 14.88], [-9.79, 5.65, 16.44], [-9.76, 3.39, 17.3], [-7.82, 4.55, 18.1], [-3.92, 2.26, 6.6], [-0.0, 13.57, 7.54], [-1.97, 1.13, 8.32], [-0.0, 0.0, 9.88], [-1.96, 1.13, 10.77], [-3.92, 2.26, 11.62], [-1.96, 1.13, 13.21], [-3.91, 2.25, 14.06], [-11.76, 6.78, 14.89], [-3.92, 2.23, 16.48], [-3.91, -0.02, 17.42], [-1.94, 1.11, 18.15], [-5.88, 5.66, 6.6], [-1.96, 3.39, 7.54], [-3.93, 4.52, 8.32], [-1.96, 3.39, 9.88], [-3.92, 4.52, 10.77], [-5.88, 5.66, 11.62], [-3.91, 4.52, 13.21], [-5.87, 5.66, 14.05], [-1.96, 3.39, 14.9], [-5.87, 5.68, 16.45], [-5.86, 3.43, 17.3], [-3.9, 4.55, 18.11], [-7.84, -4.53, 6.6], [-3.92, 6.78, 7.54], [-5.89, 7.91, 8.32], [-3.92, 6.79, 9.88], [-5.88, 7.92, 10.77], [-7.84, 9.05, 11.62], [-5.88, 7.92, 13.21], [-7.82, 9.06, 14.06], [-3.92, 6.79, 14.9], [-7.82, -4.51, 16.47], [-7.84, 6.8, 17.31], [-5.88, 7.92, 18.14], [-0.0, 2.26, 6.6], [-7.84, 6.78, 7.54], [-9.81, -5.66, 8.32], [-7.84, 6.79, 9.88], [-9.8, 7.92, 10.77], [0.0, 2.26, 11.62], [-9.79, -5.65, 13.21], [-11.75, -4.53, 14.05], [-7.83, 6.79, 14.89], [-0.02, 2.25, 16.45], [-11.75, 6.77, 17.31], [-9.82, 7.9, 18.11], [-1.96, 5.66, 6.6], [-9.8, -3.4, 7.54], [-0.01, 4.52, 8.32], [-9.8, -3.39, 9.88], [-11.75, -2.26, 10.77], [-1.96, 5.66, 11.62], [-11.75, -2.26, 13.21], [-1.95, 5.65, 14.06], [-9.79, -3.39, 14.88], [-1.95, 5.65, 16.46], [-1.96, 3.38, 17.32], [-0.02, 4.51, 18.11], [-3.92, 9.05, 6.6], [-0.0, 6.78, 7.54], [-1.97, 7.91, 8.32], [-0.0, 6.79, 9.88], [-1.96, 7.92, 10.77], [-3.92, 9.05, 11.62], [-1.96, 7.92, 13.21], [-3.92, 9.05, 14.06], [-11.75, -0.0, 14.9], [-3.93, 9.07, 16.47], [-3.91, 6.8, 17.32], [-1.93, 7.89, 18.11], [-0.0, 9.05, 6.6], [-7.84, -0.0, 7.54], [-9.81, 1.13, 8.32], [-7.84, 0.0, 9.88], [-9.8, 1.13, 10.77], [0.0, 9.05, 11.62], [-9.79, 1.13, 13.21], [-11.75, 2.26, 14.05], [-7.83, -0.0, 14.96], [-11.72, 2.25, 16.45], [-11.72, -0.01, 17.32], [-9.77, 1.14, 18.14], [-1.96, -1.13, 6.6], [-9.8, 3.39, 7.54], [-0.01, 11.31, 8.32], [-9.8, 3.39, 9.88], [-11.75, 4.52, 10.77], [-1.96, -1.13, 11.62], [-0.0, 11.31, 13.21], [-1.96, -1.13, 14.06], [-9.79, 3.39, 14.89], [-1.97, -1.14, 16.47], [-1.92, 10.15, 17.29], [-11.72, 4.5, 18.09], [-8.02, -0.59, 29.24], [-8.64, 1.48, 26.48], [-6.91, 0.79, 23.46], [-9.61, 1.1, 20.58], [-4.4, 0.45, 29.24], [-5.02, 2.52, 26.48], [-3.02, 2.38, 23.32], [-5.76, 1.85, 20.64], [-5.31, 10.37, 29.24], [-5.92, -1.13, 26.48], [-3.66, -1.19, 23.43], [-5.86, -1.14, 20.84], [-0.79, 1.5, 29.24], [-1.4, 3.57, 26.48], [-10.97, -3.79, 23.28], [-0.18, 4.4, 20.55], [-1.69, 11.42, 29.24], [-2.31, -0.09, 26.48], [-0.2, 13.01, 23.32], [-2.04, 1.0, 20.58], [-2.6, 7.76, 29.24], [-3.21, 9.83, 26.48], [-0.98, 9.33, 23.28], [-3.32, 10.83, 20.64], [-8.93, -4.25, 29.24], [-9.54, -2.18, 26.48], [-7.0, -3.03, 23.44], [-8.51, -2.54, 20.63], [-9.83, 5.67, 29.24], [-10.44, -5.83, 26.48], [-8.15, 7.25, 23.36], [-9.89, 7.8, 20.56], [-10.73, 2.02, 29.24], [-11.35, 4.09, 26.48], [-9.2, 3.54, 23.29], [-11.63, 4.46, 20.54], [-11.64, -1.64, 29.24], [-0.5, 7.22, 26.48], [-10.35, -0.43, 23.31], [-1.76, 7.79, 20.54], [-6.21, 6.72, 29.24], [-6.83, 8.79, 26.48], [-4.24, 8.17, 23.32], [-5.92, 8.06, 20.58], [-7.12, 3.06, 29.24], [-7.73, 5.13, 26.48], [-5.62, 4.59, 23.3], [-7.86, 4.67, 20.56], [-3.5, 4.11, 29.24], [-4.11, 6.18, 26.48], [-1.93, 5.66, 23.51], [-3.9, 4.75, 20.54]], "relaxed_positions_A": [[-9.8, -1.13, 6.6], [-5.88, 10.18, 7.54], [-7.85, -2.27, 8.32], [-5.88, -3.39, 9.88], [-7.84, -2.26, 10.77], [-9.8, -1.13, 11.62], [-7.83, -2.26, 13.17], [-9.79, -1.13, 13.99], [-5.88, -3.38, 14.85], [-9.76, -1.13, 16.38], [-9.85, -3.42, 17.14], [-7.92, -2.27, 17.97], [-5.88, -1.13, 6.6], [-1.96, 10.18, 7.54], [-3.93, -2.27, 8.32], [-1.96, 10.18, 9.88], [-3.92, 11.31, 10.77], [-5.88, -1.13, 11.62], [-3.92, -2.26, 13.17], [-5.88, -1.13, 13.98], [-1.95, 10.18, 14.78], [-5.87, -1.13, 16.4], [-5.9, -3.37, 17.25], [-3.86, 11.24, 17.96], [-7.84, 2.26, 6.6], [-3.92, -0.0, 7.54], [-5.89, 1.13, 8.32], [-3.92, 0.0, 9.88], [-5.88, 1.13, 10.77], [-7.84, 2.26, 11.62], [-5.88, 1.13, 13.17], [-7.84, 2.26, 13.98], [-3.93, -0.01, 14.84], [-7.8, 2.26, 16.37], [-7.8, 0.02, 17.25], [-5.83, 1.22, 17.98], [-9.8, 5.66, 6.6], [-5.88, 3.39, 7.54], [-7.85, 4.52, 8.32], [-5.88, 3.39, 9.88], [-7.84, 4.52, 10.77], [-9.8, 5.66, 11.62], [-7.84, 4.53, 13.17], [-9.8, 5.66, 13.99], [-5.88, 3.41, 14.78], [-9.79, 5.66, 16.37], [-9.75, 3.39, 17.19], [-7.82, 4.57, 17.93], [-3.92, 2.26, 6.6], [-0.0, 13.57, 7.54], [-1.97, 1.13, 8.32], [-0.0, 0.0, 9.88], [-1.96, 1.13, 10.77], [-3.92, 2.26, 11.62], [-1.97, 1.13, 13.17], [-3.92, 2.26, 13.99], [-11.76, 6.78, 14.8], [-3.94, 2.24, 16.38], [-3.92, -0.03, 17.25], [-1.97, 1.1, 17.99], [-5.88, 5.66, 6.6], [-1.96, 3.39, 7.54], [-3.93, 4.52, 8.32], [-1.96, 3.39, 9.88], [-3.92, 4.52, 10.77], [-5.88, 5.66, 11.62], [-3.92, 4.53, 13.17], [-5.88, 5.67, 13.98], [-1.97, 3.39, 14.81], [-5.88, 5.72, 16.37], [-5.87, 3.46, 17.15], [-3.91, 4.58, 17.94], [-7.84, -4.53, 6.6], [-3.92, 6.78, 7.54], [-5.89, 7.91, 8.32], [-3.92, 6.79, 9.88], [-5.88, 7.92, 10.77], [-7.84, 9.05, 11.62], [-5.88, 7.93, 13.17], [-7.83, 9.06, 13.98], [-3.92, 6.8, 14.81], [-7.85, -4.5, 16.37], [-7.85, 6.82, 17.2], [-5.9, 7.95, 18.0], [-0.0, 2.26, 6.6], [-7.84, 6.78, 7.54], [-9.81, -5.66, 8.32], [-7.84, 6.79, 9.88], [-9.8, 7.92, 10.77], [0.0, 2.26, 11.62], [-9.8, -5.65, 13.17], [-11.77, -4.53, 13.98], [-7.84, 6.79, 14.81], [-0.05, 2.23, 16.37], [-11.77, 6.75, 17.19], [-9.84, 7.91, 17.93], [-1.96, 5.66, 6.6], [-9.8, -3.4, 7.54], [-0.01, 4.52, 8.32], [-9.8, -3.39, 9.88], [-11.75, -2.26, 10.77], [-1.96, 5.66, 11.62], [-11.76, -2.26, 13.17], [-1.96, 5.66, 14.0], [-9.8, -3.4, 14.78], [-1.96, 5.66, 16.39], [-2.0, 3.38, 17.19], [-0.04, 4.5, 17.94], [-3.92, 9.05, 6.6], [-0.0, 6.78, 7.54], [-1.97, 7.91, 8.32], [-0.0, 6.79, 9.88], [-1.96, 7.92, 10.77], [-3.92, 9.05, 11.62], [-1.96, 7.92, 13.17], [-3.92, 9.06, 13.98], [-11.75, -0.0, 14.81], [-3.93, 9.08, 16.38], [-3.9, 6.84, 17.19], [-1.91, 7.89, 17.94], [-0.0, 9.05, 6.6], [-7.84, -0.0, 7.54], [-9.81, 1.13, 8.32], [-7.84, 0.0, 9.88], [-9.8, 1.13, 10.77], [0.0, 9.05, 11.62], [-9.79, 1.13, 13.17], [-11.75, 2.26, 13.98], [-7.83, -0.0, 14.84], [-11.69, 2.23, 16.37], [-11.71, -0.03, 17.19], [-9.76, 1.14, 17.98], [-1.96, -1.13, 6.6], [-9.8, 3.39, 7.54], [-0.01, 11.31, 8.32], [-9.8, 3.39, 9.88], [-11.75, 4.52, 10.77], [-1.96, -1.13, 11.62], [-0.0, 11.31, 13.17], [-1.97, -1.13, 13.98], [-9.79, 3.39, 14.8], [-1.97, -1.15, 16.37], [-1.9, 10.14, 17.14], [-11.72, 4.49, 17.92], [-7.84, -0.69, 29.15], [-8.46, 1.38, 26.39], [-6.71, 0.94, 23.47], [-9.59, 1.14, 20.39], [-4.22, 0.35, 29.15], [-4.84, 2.42, 26.39], [-2.93, 2.27, 23.36], [-5.71, 1.84, 20.33], [-5.13, 10.27, 29.15], [-5.74, -1.23, 26.39], [-3.67, -1.37, 23.46], [-5.89, -1.13, 20.8], [-0.61, 1.4, 29.15], [-1.22, 3.47, 26.39], [-11.01, -3.72, 23.32], [-0.25, 4.4, 20.34], [-1.51, 11.32, 29.15], [-2.13, -0.19, 26.39], [-0.14, 13.05, 23.38], [-2.07, 0.95, 20.4], [-2.42, 7.66, 29.15], [-3.03, 9.73, 26.39], [-1.0, 9.31, 23.31], [-3.4, 10.82, 20.32], [-8.74, -4.34, 29.15], [-9.36, -2.28, 26.39], [-7.19, -2.85, 23.47], [-8.53, -2.48, 20.31], [-9.65, 5.57, 29.15], [-10.26, -5.93, 26.39], [-8.21, 7.22, 23.4], [-9.89, 7.82, 20.34], [-10.55, 1.92, 29.15], [-11.17, 3.99, 26.39], [-9.22, 3.56, 23.39], [-11.65, 4.48, 20.34], [-11.46, -1.73, 29.15], [-0.32, 7.12, 26.39], [-10.23, -0.25, 23.36], [-1.71, 7.81, 20.34], [-6.03, 6.62, 29.15], [-6.65, 8.69, 26.39], [-4.42, 8.26, 23.36], [-6.0, 8.09, 20.4], [-6.94, 2.96, 29.15], [-7.55, 5.03, 26.39], [-5.56, 4.66, 23.31], [-7.88, 4.64, 20.35], [-3.32, 4.01, 29.15], [-3.93, 6.08, 26.39], [-1.95, 5.71, 23.48], [-3.91, 4.83, 20.34]], "largest_force_eV_per_A": 0.158}, "notes_on_the_results": {"warnings": ["The joined cell has rearranged, moving an atom of La in La by 1.5 Å, and another search could end elsewhere.", "Relaxation hadn't settled in the joined cell (0.16 eV/Å)."]}, "run_times": ["structure search with the learned potential PET-MAD and D3 (196 atoms): 469 s on 16 vCPUs (AMD EPYC).", "r²SCAN+rVV10 relaxation of a slab in our DFT code, 4 runs (52 to 196 atoms): 729 to 6,332 s each on 16 vCPUs (Intel Xeon).", "r²SCAN+rVV10 single point of a slab in our DFT code (196 atoms): 1,526 s on 60 vCPUs (Intel Xeon).", "r²SCAN+rVV10 relaxation of a slab in our DFT code (144 atoms): 98 s on 16 vCPUs (AMD EPYC).", "r²SCAN+rVV10 single point of a slab in our DFT code (144 atoms): 80 s on 16 vCPUs (Intel Xeon).", "r²SCAN+rVV10 single point of a slab in our DFT code (52 atoms): 526 s on 16 vCPUs (Intel Xeon)."]}